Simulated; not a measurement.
{"material": "amorphous Ge₂₈Sb₇Si₆Te₅₉", "family": "selector and phase-change alloys", "design": {"base": "Te", "second": "Ge", "second_percent": 28, "third": "Sb", "third_percent": 7, "fourth": "Si", "fourth_percent": 6}, "nominal_atomic_percent": {"Ge": 28.0, "Sb": 7.0, "Si": 6.0, "Te": 59.0}, "method": "One cell of this glass, which learned potentials quenched from the melt and DFT then relaxed. One cell's values scatter about the glass's. The melts were cooled under a load, which was chosen to bring six trial glasses near their measured densities. So fast a quench leaves more disorder than a real glass has, and the composition may really crystallise or unmix. The cells were relaxed in r²SCAN+rVV10 at one k-point, without spin, first by VASP and then more tightly by our DFT code, which moved this cell's atoms by up to 0.77 Å. The density, the neighbours, the spectrum and HSE06's levels are our DFT code's, of the cells as it left them. The moduli, the formation energy and any dielectric constant are VASP's, of the cells as VASP had left them. A cell counts as relaxed if no force is over 0.15 eV/Å. A learned potential proposes how the ions follow a strain or a field, and directions in which it slides are pinned. That can leave one cell's modulus a fifth too high. The moduli are Voigt's averages, an upper bound. Neighbours are counted within 0.4 Å of the sum of their covalent radii but not across four-membered rings, and their means are over the atoms. The mean bond length averages each kind of bond's median. The formation energy is from the elements' crystals and molecules, whose runs had their own cutoff and k-meshes, with no correction. The electrons' responses are plain r²SCAN's. The spectrum is our DFT code's, of independent electrons on a 2×2×2 mesh, with the empty bands raised by HSE06's shift. Tauc's line is fitted where α is 100,000 to 400,000 per cm. The index is at 1550 nm, from that spectrum alone. The index leaves out the defects' absorption, below the Tauc gap or under 0.25 eV in r²SCAN. From that cut up to the foot of the range of Tauc's fit, or to 0.2 eV above the cut if that is higher, ε₂ is capped by a curve of Tauc's form, (1 − cut/E)², which is scaled to meet the spectrum there, so that ε₂ falls to zero with no step. That shape is a choice. The cut, and the share of ε₂ that the cap keeps, are the whole glass's. A nearly gapless cell's index can be a fifth from the others'. In plain r²SCAN this cell's gap is 0.70 eV at Γ, but 0.50 eV on the spectrum's mesh, so a gap at Γ overstates its band gap.", "check_against_measurements": {"summary": "Against measurements on chalcogenide films and glasses, this method's mean error, and its root-mean-square error in a change, were: density 3% low and 4% (32 cases, and 1 with no value); Young's modulus 14% low and 20% (32 cases); index 7% high and 11% (18 cases); dielectric constant κ 4% high and 24% (8 cases, and 2 with no value); Tauc gap 22% low and 29% (27 cases). Over amorphous materials of all sorts, they were 1% high and 2% for 50 bond lengths, and 1% high and 13% for 53 coordination numbers. Between like materials the Tauc gap did no better than predicting no change. There were too few cases to judge dielectric constant κ. No formation energy or thermal conductivity was compared. The check didn't have the cap on the spectrum, or our DFT code's relaxation, spectra and levels, so the errors with those are untested.", "properties": {"density": {"bar": "met", "least_change_taken_as_resolved": "10%"}, "Young's modulus": {"bar": "missed, with an error in a change of 20%, against a bar of 13% and 44% for predicting no change", "least_change_taken_as_resolved": "22%"}, "refractive index": {"bar": "missed, with an error in a change of 11%, against a bar of 3.5% and 22% for predicting no change", "least_change_taken_as_resolved": "13%"}, "mean bond length": {"bar": "missed, with an error in a change of 2.7% among films, against a bar of 2% and 22% for predicting no change", "least_change_taken_as_resolved": "4%"}, "mean coordination number": {"bar": "missed, with an error in a change of 13% (15% among films), against a bar of 10% and 69% for predicting no change", "least_change_taken_as_resolved": "17%"}}, "failed": {"Tauc gap, between like materials": "an error in a change of 29%, against a bar of 9% and 24% for predicting no change"}}, "atoms_in_the_cell": {"Ge": 28, "Sb": 6, "Si": 6, "Te": 58}, "density_g_per_cm3": 5.31, "youngs_modulus_gpa": null, "mean_coordination": 2.796, "mean_bond_length_angstrom": 2.714, "formation_energy_ev_per_atom": 0.042, "refractive_index": 4.218, "tauc_gap_ev": 0.703, "bulk_modulus_gpa": null, "shear_modulus_gpa": null, "hse06_gap_between_levels_at_gamma_ev": 0.959, "failures": ["It gave no response to a field. As VASP had left it, its gap in r²SCAN is under 0.25 eV, which is too narrow for a finite field."], "structure_from_the_learned_potential": {"cubic_cell_side_angstrom": 14.663, "positions_angstrom": {"Ge": [[14.648, 0.363, 6.226], [10.696, 4.172, 1.345], [0.474, 10.11, 0.915], [13.204, 14.086, 1.655], [7.064, 12.36, 8.617], [3.436, 4.935, 7.695], [2.376, 13.187, 13.185], [7.776, 9.537, 5.273], [11.154, 7.782, 0.305], [0.236, 12.219, 8.73], [2.193, 13.989, 2.656], [5.112, 1.92, 6.558], [7.76, 10.629, 12.547], [9.24, 11.762, 1.865], [9.945, 5.153, 8.633], [13.429, 3.129, 13.15], [13.121, 1.028, 9.608], [5.857, 6.936, 13.059], [3.838, 5.088, 5.05], [2.607, 13.696, 6.914], [5.886, 1.963, 4.182], [13.53, 12.757, 12.49], [9.559, 6.916, 11.952], [1.76, 10.835, 4.566], [9.084, 1.562, 13.881], [12.466, 7.08, 3.222], [2.81, 4.788, 12.221], [9.757, 8.819, 8.251]], "Sb": [[11.299, 12.192, 8.195], [9.727, 2.268, 11.371], [12.995, 3.623, 5.01], [5.661, 0.387, 0.723], [8.905, 5.639, 5.049], [1.462, 8.348, 7.934]], "Si": [[1.8, 7.696, 3.832], [6.421, 14.308, 12.006], [2.64, 7.061, 11.532], [0.362, 4.988, 9.688], [8.738, 13.471, 4.713], [7.539, 8.579, 1.583]], "Te": [[13.842, 7.863, 0.729], [6.041, 10.324, 7.238], [1.156, 4.142, 14.062], [11.269, 1.615, 0.607], [12.217, 1.277, 7.217], [2.325, 3.428, 10.036], [7.48, 1.017, 10.163], [11.583, 5.188, 13.549], [6.032, 3.898, 7.941], [0.158, 7.143, 11.094], [11.733, 11.856, 14.366], [7.337, 2.916, 0.495], [13.959, 12.414, 6.286], [7.994, 6.877, 7.528], [13.213, 10.667, 9.87], [10.961, 12.846, 3.743], [6.064, 8.06, 3.552], [3.663, 12.606, 0.79], [14.477, 11.872, 2.692], [0.177, 14.656, 14.1], [7.176, 11.736, 3.794], [2.673, 11.407, 8.499], [4.426, 1.001, 12.856], [11.315, 7.322, 9.739], [7.939, 0.68, 3.132], [3.685, 12.763, 4.604], [7.135, 8.294, 11.15], [10.645, 2.288, 4.22], [2.712, 2.675, 5.941], [3.684, 8.443, 13.355], [6.076, 4.501, 3.653], [3.813, 1.692, 2.487], [14.263, 8.367, 4.773], [7.842, 6.54, 0.155], [13.274, 4.607, 2.312], [11.507, 14.367, 11.126], [8.265, 13.742, 13.671], [11.591, 6.026, 5.969], [10.805, 10.111, 6.254], [0.402, 5.679, 7.286], [0.789, 14.548, 9.849], [6.45, 10.393, 0.278], [0.953, 10.694, 13.117], [12.96, 3.652, 10.39], [8.285, 4.799, 10.872], [4.872, 14.512, 8.087], [14.412, 1.035, 3.579], [3.839, 7.525, 9.337], [3.335, 8.417, 5.742], [8.805, 14.035, 7.101], [9.225, 10.916, 9.802], [5.263, 4.38, 12.8], [2.105, 5.373, 3.062], [2.73, 9.453, 2.215], [8.822, 3.067, 6.222], [9.853, 9.181, 2.503], [5.51, 12.052, 11.397], [10.808, 9.578, 13.031]]}}, "structure_relaxed_by_dft": {"cubic_cell_side_angstrom": 14.784, "positions_angstrom": {"Ge": [[14.647, 0.463, 6.3], [10.886, 4.277, 1.321], [0.354, 10.16, 1.11], [13.386, 14.086, 1.579], [7.414, 12.045, 8.598], [3.411, 4.985, 7.636], [2.278, 13.106, 13.349], [7.801, 9.472, 5.387], [10.962, 8.008, 0.158], [0.248, 12.409, 8.815], [2.21, 14.074, 2.558], [4.99, 1.977, 6.495], [8.054, 10.671, 12.734], [9.203, 11.857, 1.958], [10.174, 5.208, 8.706], [13.588, 2.977, 13.136], [13.154, 1.081, 9.671], [5.903, 6.938, 13.236], [4.008, 5.152, 4.974], [2.568, 13.904, 6.949], [5.863, 1.872, 4.118], [13.542, 13.017, 12.729], [9.666, 7.016, 12.138], [1.811, 10.938, 4.703], [9.264, 1.568, 14.083], [12.545, 7.09, 3.084], [2.872, 4.743, 12.309], [10.09, 8.812, 8.185]], "Sb": [[11.52, 12.287, 8.219], [9.991, 2.608, 11.687], [13.016, 3.594, 5.062], [5.717, 0.238, 0.62], [8.961, 5.647, 5.136], [1.484, 8.392, 8.152]], "Si": [[1.806, 7.757, 3.895], [6.767, 14.634, 11.849], [2.732, 7.029, 11.646], [0.42, 5.004, 9.726], [8.602, 13.459, 4.859], [7.607, 8.559, 1.662]], "Te": [[13.705, 7.986, 0.673], [5.999, 10.328, 7.323], [1.092, 4.219, 14.089], [11.36, 1.612, 0.862], [12.11, 1.239, 7.308], [2.419, 3.461, 10.058], [7.877, 1.301, 10.177], [11.717, 4.933, 13.577], [5.97, 3.964, 7.842], [0.253, 7.165, 11.166], [11.787, 12.365, 0.004], [7.42, 2.766, 0.6], [14.067, 12.613, 6.383], [8.18, 6.929, 7.666], [13.351, 10.71, 9.803], [10.908, 12.897, 3.996], [6.103, 8.076, 3.629], [3.7, 12.614, 0.76], [14.449, 11.941, 2.861], [0.283, 14.782, 14.319], [7.131, 11.65, 3.9], [2.672, 11.612, 8.512], [4.629, 0.865, 12.839], [11.471, 7.418, 9.941], [7.988, 0.551, 3.209], [3.669, 12.935, 4.626], [7.289, 8.355, 11.378], [10.578, 2.393, 4.295], [2.654, 2.845, 5.743], [3.687, 8.436, 13.506], [6.175, 4.389, 3.553], [3.849, 1.62, 2.328], [14.312, 8.318, 4.74], [7.799, 6.462, 0.28], [13.445, 4.606, 2.379], [11.613, 14.598, 11.32], [8.425, 13.88, 13.628], [11.645, 6.007, 6.078], [10.82, 10.394, 6.15], [0.332, 5.834, 7.358], [0.733, 14.768, 9.915], [6.696, 10.45, 0.301], [0.856, 10.727, 13.428], [13.114, 3.723, 10.436], [8.416, 4.912, 11.031], [4.749, 0.071, 8.173], [14.353, 0.988, 3.643], [3.884, 7.488, 9.409], [3.286, 8.542, 5.85], [8.609, 14.074, 7.307], [9.426, 10.849, 9.837], [5.324, 4.365, 12.961], [2.296, 5.537, 2.96], [2.675, 9.603, 2.345], [8.882, 3.14, 6.425], [9.957, 9.251, 2.48], [5.868, 12.546, 10.718], [10.801, 10.054, 13.222]]}}, "structure_as_vasp_had_left_it": {"cubic_cell_side_angstrom": 14.731, "positions_angstrom": {"Ge": [[14.662, 0.375, 6.229], [10.791, 4.267, 1.324], [0.435, 10.14, 0.995], [13.231, 14.02, 1.544], [7.084, 12.384, 8.719], [3.467, 4.918, 7.737], [2.409, 13.264, 13.219], [7.793, 9.522, 5.443], [11.06, 7.857, 0.279], [0.195, 12.308, 8.787], [2.183, 14.023, 2.631], [5.052, 1.859, 6.623], [7.887, 10.644, 12.625], [9.316, 11.862, 1.847], [10.125, 5.225, 8.559], [13.498, 2.983, 13.168], [13.163, 1.109, 9.62], [5.887, 7.003, 13.172], [3.983, 5.099, 5.046], [2.552, 13.718, 6.943], [5.879, 1.805, 4.208], [13.606, 12.937, 12.591], [9.649, 6.997, 12.013], [1.823, 10.863, 4.627], [9.174, 1.566, 14.023], [12.552, 7.084, 3.061], [2.84, 4.812, 12.309], [9.838, 8.89, 8.284]], "Sb": [[11.334, 12.306, 8.234], [9.737, 2.403, 11.497], [13.055, 3.583, 5.043], [5.626, 0.333, 0.725], [8.984, 5.572, 4.986], [1.486, 8.372, 7.995]], "Si": [[1.834, 7.711, 3.865], [6.462, 14.437, 12.033], [2.693, 7.073, 11.556], [0.405, 4.999, 9.684], [8.732, 13.499, 4.711], [7.647, 8.594, 1.621]], "Te": [[13.808, 7.909, 0.641], [6.002, 10.393, 7.345], [1.091, 4.228, 14.101], [11.324, 1.609, 0.771], [12.168, 1.267, 7.238], [2.397, 3.463, 10.084], [7.578, 1.014, 10.193], [11.566, 4.913, 13.498], [6.048, 3.859, 7.929], [0.216, 7.186, 11.074], [11.766, 12.134, 14.517], [7.415, 2.911, 0.561], [14.016, 12.48, 6.327], [8.109, 6.913, 7.466], [13.198, 10.749, 9.885], [11.001, 12.928, 3.773], [6.194, 8.035, 3.597], [3.731, 12.653, 0.74], [14.456, 11.892, 2.763], [0.273, 0.039, 14.224], [7.226, 11.664, 3.821], [2.633, 11.45, 8.584], [4.44, 1.018, 12.939], [11.407, 7.421, 9.796], [7.987, 0.624, 3.095], [3.727, 12.831, 4.631], [7.219, 8.31, 11.21], [10.634, 2.343, 4.252], [2.71, 2.751, 5.865], [3.652, 8.518, 13.383], [6.173, 4.333, 3.65], [3.781, 1.663, 2.489], [14.31, 8.338, 4.735], [7.874, 6.525, 0.201], [13.393, 4.579, 2.322], [11.605, 14.569, 11.266], [8.245, 13.837, 13.769], [11.658, 5.984, 6.002], [10.725, 10.278, 6.234], [0.442, 5.702, 7.279], [0.761, 14.666, 9.884], [6.525, 10.387, 0.295], [0.994, 10.78, 13.269], [13.062, 3.714, 10.449], [8.343, 4.887, 10.873], [4.713, 14.637, 8.279], [14.332, 0.959, 3.576], [3.885, 7.503, 9.334], [3.364, 8.528, 5.77], [8.667, 14.125, 7.098], [9.248, 11.016, 9.847], [5.3, 4.439, 12.941], [2.232, 5.419, 3.052], [2.726, 9.514, 2.266], [8.895, 3.078, 6.355], [9.994, 9.275, 2.465], [5.598, 12.18, 11.325], [10.8, 9.755, 13.137]]}}, "notes_on_the_results": {"why_null": "Values of youngs_modulus_gpa, bulk_modulus_gpa and shear_modulus_gpa that aren't known to be sound are left out."}, "run_times": ["melt and quench on a learned NEP in LAMMPS, and an anneal on PET-MAD-S 1.6, 6 runs (96 to 102 atoms): 1,219 to 1,561 s each on 4 vCPUs (AMD EPYC).", "r²SCAN+rVV10 relaxation in our DFT code, 6 runs (96 to 102 atoms): 80 to 558 s each on 8 vCPUs (AMD EPYC, Intel Xeon).", "r²SCAN optical spectrum and HSE06 levels in our DFT code, 6 runs (96 to 102 atoms): 134 to 397 s each on 16 vCPUs (AMD EPYC, Intel Xeon)."]}